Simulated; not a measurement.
{"formula": "La2Ni12Si7", "space_group": "P-6", "property": "plasma frequency and Fermi velocity", "method": {"name": "r²SCAN", "program": "The DFT code and BoltzTraP2 26.3.1", "known_error": "In our tests on 28 metals, its plasma frequencies missed the measured ones by 13% in the median and were mostly too high, most of all in the magnets Fe and FeSn, at 1.7 and 2.6 times the measured."}, "notes": ["BoltzTraP2 interpolated the bands from 612 irreducible k-points. The sums over the Fermi surface are at 300 K, without spin–orbit coupling. The plasma frequency is Drude's, unscreened. All electrons are taken to have one mean free path λ, which isn't calculated. Correlations that make electrons heavier are left out."], "values": {"plasma_frequency_eV": 2.26, "rms_fermi_velocity_1e5_m_per_s": 2.58, "resistivity_times_mean_free_path_1e-16_ohm_m2": 26.1, "lowest_plasma_frequency_eV": 1.35, "highest_plasma_frequency_eV": 3.41, "resistivity_times_mean_free_path_along_best_axis_1e-16_ohm_m2": 11.9, "resistivity_times_mean_free_path_along_worst_axis_1e-16_ohm_m2": 63.9}, "structure": {"cell": {"a": 9.21, "c": 3.764}, "sites": [["La", "1a", 0, 0, 0], ["La", "1d", "1/3", "2/3", 0.5], ["Ni", "3j", 0.1197, 0.386, 0], ["Ni", "3j", 0.3913, 0.1937, 0], ["Ni", "3k", 0.0293, 0.7493, 0.5], ["Ni", "3k", 0.5643, 0.1372, 0.5], ["Si", "1e", "2/3", "1/3", 0], ["Si", "3j", 0.0443, 0.6007, 0], ["Si", "3k", 0.2744, 0.027, 0.5]], "relaxed_in": "r²SCAN", "starting_structure": "a calculated one from the Alexandria database"}, "ground_state": {"method": "r²SCAN", "program": "dft", "energy_above_hull_meV_per_atom": 77, "magnetic_order": "none"}, "notes_on_the_results": {"notes": ["The plasma frequency is 1.35 eV in the ab plane and 3.41 along c, with a root mean square of 2.26. On their own k-mesh, these sums have 0.39 states per eV and atom at the Fermi level.", "The resistivity times λ is 63.9 × 10⁻¹⁶ Ω m² in the ab plane and 11.9 along c, with a harmonic mean of 26.1."]}, "run_times": {"this_property": ["r²SCAN single point with band energies, 7 runs (21 atoms, 275 k-points): from 25 s (bands at 35 k-points) to 3.6 min (bands at 612 k-points) on 16 vCPUs (Intel Xeon), summing to 11 min.", "BoltzTraP2, band interpolation and Boltzmann transport, 4 runs (21 atoms, 11 bands): from 4 s (35 irreducible k-points) to 7 s (612 irreducible k-points) on 4 vCPUs (Intel Xeon), summing to 20 s.", "Together these used 3.0 vCPU-hours."]}}